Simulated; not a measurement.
{"formula": "Rb2KPbBr6", "space_group": "P2_1/c", "property": "orbital make-up of the electronic states", "method": {"name": "r²SCAN+rVV10, with Löwdin's projections of the states", "program": "our DFT code", "known_error": "In our tests on 61 crystals, our DFT code and VASP agreed within 0.05 eV on a centre and 1 point on a share nine times in ten, but another choice of orbitals often changes a share by 10 to 60% of itself, and typically moves a centre by 0.1 eV, or by 0.3 for an early metal's d and 0.7 for a metal's p."}, "notes": ["Our DFT code projects the states on free atoms' orbitals, made orthogonal by Löwdin's method, and our own script averages over energy, so counts and shares are approximate.", "A shell's centre is the mean energy of the middle 80% of its filled states, over all its element's atoms, and its marks are the means around their 10% and 90% points. Its count includes its share of the bonds, so a formally empty shell has one too.", "Energies are from the valence-band top, and states are counted down to −17 eV. A shell may have gaps between its marks, so its centre is a mean and needn't be a level. Weight in a distant band can pull a mark far out, and the centre too.", "The shares of the highest filled and the lowest empty state are means over any states that are degenerate with them. Those within 0.3 eV can differ, since a flatter band nearby can outweigh that state.", "The rest of the states lies in shells that aren't named, such as most elements' outer s, or in no orbital, as between the atoms. Most metals' empty p shells aren't projected on, so their neighbours' counts and shares take in part of that weight.", "These states are calculated without spin–orbit coupling, which would split Br 4p, Pb 6p and Rb 4p.", "The remaining notes are on the crystal's structure and ground state.", "r²SCAN+rVV10 can choose the wrong magnetic order, or give one to a crystal that really has none."], "caution": "The crystal's structure or ground state is in some doubt; see the notes after the results.", "structure": {"cell": {"a": 7.637, "b": 8.545, "c": 13.589, "beta": 123.34}, "sites": [["Rb", "4e", 0.2116, 0.0948, 0.7523], ["K", "2a", 0, 0, 0], ["Pb", "2d", 0.5, 0, 0.5], ["Br", "4e", 0.1353, 0.1705, 0.4473], ["Br", "4e", 0.2798, 0.7067, 0.4412], ["Br", "4e", 0.3827, 0.0349, 0.2629]], "relaxed_in": "r²SCAN+rVV10", "starting_structure": "a calculated one from the Alexandria database"}, "values": {"filled_shells": {"Rb 4p": {"electrons_per_atom": 6.0, "centre_eV": -9.59, "lower_mark_eV": -9.6, "upper_mark_eV": -9.5}, "K 3p": {"electrons_per_atom": 6.0, "centre_eV": -12.38, "lower_mark_eV": -12.6, "upper_mark_eV": -12.3}, "Pb 6s": {"electrons_per_atom": 1.7, "centre_eV": -7.0, "lower_mark_eV": -9.6, "upper_mark_eV": -1.8}, "Pb 6p": {"electrons_per_atom": 1.6, "centre_eV": null, "lower_mark_eV": null, "upper_mark_eV": -2.7}, "Br 4p": {"electrons_per_atom": 5.5, "centre_eV": -1.52, "lower_mark_eV": -2.8, "upper_mark_eV": -0.9}}, "shares_within_0.3_eV_of_the_valence_band_top_percent": {"Br 4p": 74, "Pb 6s": 23, "the rest": 3}, "shares_within_0.3_eV_of_the_conduction_band_bottom_percent": {"Br 4p": 73, "Pb 6s": 24, "the rest": 3}, "shares_of_the_highest_filled_state_percent": {"Br 4p": 75, "Pb 6s": 23, "the rest": 2}, "shares_of_the_lowest_empty_state_percent": {"Br 4p": 73, "Pb 6s": 24, "the rest": 2}}, "ground_state": {"method": "r²SCAN+rVV10", "program": "our DFT code", "energy_above_hull_meV_per_atom": 58, "magnetic_order": "antiferromagnetic", "kind_of_order_is_decided_in_this_method": false}, "notes_on_the_results": {"notes": ["Part of Pb 6p lies far down, among the s bands, which pull its lower mark down to −13.9 eV, and can pull its centre too, which comes out at −4.66 eV, so neither is given as a value.", "The highest energy at which Rb 4p holds most of the states is −9.53 eV, and the next band begins 2.05 eV above that. The highest energy at which K 3p holds most of the states is −12.33 eV, and the next band begins 2.70 eV above that.", "The remaining notes are on the crystal's structure and ground state.", "The magnetic order is undecided, since the lowest states are too close to rank with confidence. The spins lie 7.6 Å or more apart and hardly couple, so they would be paramagnetic at all but the lowest temperatures.", "The gap depends on the order: in r²SCAN+rVV10 and on the same k-points, another state, with a net moment of 1.0 μB per formula unit, has a gap that is 0.18 eV narrower.", "The ground state's band edges weren't searched for again with spin–orbit coupling, so its gap with that may be too wide.", "In r²SCAN+rVV10, a gap as narrow as this crystal's is often half the real one, or less.", "By the formula's charges, its Pb has a partly filled s shell, so in the real crystal those ions may split into two valences, and have no moments. In our tests the lowest forms of BaBiO₃, SrBiO₃ and BiO₂ had two Bi sites and no moments."]}, "run_times": {"this_property": ["Our DFT code, r²SCAN+rVV10 single point with density of states (40 atoms, 36 k-points, 128-point k-mesh for the density of states, spin-polarised): 10 min on 16 vCPUs (Intel Xeon)."]}}